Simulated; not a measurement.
{"formula": "BaAu2SiSe3S", "space_group": "P1", "property": "lattice thermal conductivity", "of": {"temperature_K": 300}, "method": {"name": "the phonons' Boltzmann equation with three-phonon, four-phonon and isotope scattering, and wave-like tunnelling between branches, on forces from r²SCAN+rVV10", "program": "The DFT code, phono3py 4.13 and FourPhonon 1.3, with our own scripts for the force constants", "known_error": "In our test of r²SCAN near 300 K on 44 crystals that are bonded in three dimensions, it lay typically 13% above single crystals' measured values and 50% above polycrystals', and one in ten was off by a factor of 2."}, "notes": ["Se and S are ordered here on sites with like surroundings, over which a real sample may mix them at random. The conductivity is the ordered model's. Scattering by disorder is left out, so the disordered alloy's may be several times lower, above all where it mixes unlike masses.", "The conductivity is a mean over directions, for the perfect lattice as it is at 0 K, whether or not that survives to this temperature.", "The force constants were fitted to the forces in 296 randomly displaced supercells, with Born charges found by perturbation theory with r²SCAN.", "The strongest bonds set the cubic forces' share, which says little of a loosely held atom.", "The carriers' medians are weighted by the heat that each mode carries, and that of the free path needn't be the product of the other two. These medians follow whichever modes still carry the heat, so more scattering can raise them.", "The carriers' speed along a direction is only its part that way, and the figures that name no direction are of the mean.", "Branches are counted from the lowest at each wavevector.", "The phonons' mesh has 1,331 wavevectors, and a listed mode's share of the heat is that of all its equivalent wavevectors together. The modes nearest Γ also stand for the longer waves that the mesh misses, so their shares, and those of the lowest frequencies, depend on the mesh.", "Tunnelling between branches is in the conductivity, and is left out of the shares of the heat and of the medians.", "An element's sites are numbered in the order in which the structure lists them.", "Wavevectors q are in the reciprocal axes of the conventional cell.", "The values leave out spin–orbit coupling."], "caution": "Some of these results are doubtful; see the notes after them.", "values": {"conductivity_W_per_m_K": 1.0, "conductivity_by_axis_W_per_m_K": {"a": 1.6, "b": 0.92, "c": 0.97}, "principal_conductivities_W_per_m_K": [0.49, 1.0, 1.6], "isotopically_pure_conductivity_W_per_m_K": 1.0, "conductivity_in_100_nm_grains_W_per_m_K": 0.84, "conductivity_by_axis_within_one_100_nm_grain_W_per_m_K": {"a": 1.3, "b": 0.74, "c": 0.79}, "frequency_below_which_heat_is_carried_in_100_nm_grains_cm-1": {"50%": 30, "90%": 72}, "percent_of_heat_by_the_lowest_three_branches_in_100_nm_grains": 62, "lattice_thermal_diffusivity_mm2_per_s": 0.7, "isochoric_heat_capacity_MJ_per_m3_K": 1.47, "heat_carriers": {"median_free_path_nm": 10, "median_speed_km_per_s": 1.2, "median_lifetime_ps": 9.4, "percent_of_heat_capacity_that_carries_half_the_heat": 2.4}, "heat_carriers_along_the_best_direction": {"median_speed_km_per_s": 1.1, "median_lifetime_ps": 8.5, "percent_of_heat_capacity_that_carries_half_the_heat": 1.7}, "heat_carriers_along_the_worst_direction": {"median_speed_km_per_s": 0.79, "median_lifetime_ps": 10, "percent_of_heat_capacity_that_carries_half_the_heat": 0.65}, "frequency_below_which_heat_is_carried_cm-1": {"50%": 26, "90%": 66}, "percent_of_heat_by_frequency_cm-1": {"0 to 10": 7, "10 to 20": 29, "20 to 30": 22, "30 to 40": 10, "40 to 50": 7, "50 to 60": 10, "60 to 70": 6, "70 to 80": 2, "80 to 90": 1, "90 to 100": 2, "over 100": 4}, "percent_of_heat_by_branch": {"1": 24, "2": 26, "3": 18, "4": 3, "5": 5, "6": 5, "7 to 24": 18}, "modes_that_carry_the_most_heat": [{"branch": 3, "at": "q = (1/11, 0, 0)", "equivalent_wavevectors": 2, "frequency_cm-1": 18, "speed_km_per_s": 3.1, "lifetime_ps": 38, "percent_of_heat": 1.9}, {"branch": 3, "at": "q = (1/11, 1/11, 1/11)", "equivalent_wavevectors": 2, "frequency_cm-1": 19, "speed_km_per_s": 3.1, "lifetime_ps": 36, "percent_of_heat": 1.9}, {"branch": 2, "at": "q = (1/11, 0, 0)", "equivalent_wavevectors": 2, "frequency_cm-1": 10, "speed_km_per_s": 1.7, "lifetime_ps": 110, "percent_of_heat": 1.8}, {"branch": 2, "at": "q = (1/11, 1/11, 1/11)", "equivalent_wavevectors": 2, "frequency_cm-1": 10, "speed_km_per_s": 1.7, "lifetime_ps": 100, "percent_of_heat": 1.6}, {"branch": 3, "at": "q = (0, 1/11, 0)", "equivalent_wavevectors": 2, "frequency_cm-1": 13, "speed_km_per_s": 2.3, "lifetime_ps": 47, "percent_of_heat": 1.3}, {"branch": 3, "at": "q = (0, 0, 1/11)", "equivalent_wavevectors": 2, "frequency_cm-1": 12, "speed_km_per_s": 2.2, "lifetime_ps": 46, "percent_of_heat": 1.2}, {"branch": 2, "at": "q = (1/11, 0, 1/11)", "equivalent_wavevectors": 2, "frequency_cm-1": 9, "speed_km_per_s": 1.4, "lifetime_ps": 96, "percent_of_heat": 1.1}, {"branch": 1, "at": "q = (1/11, 0, 1/11)", "equivalent_wavevectors": 2, "frequency_cm-1": 6, "speed_km_per_s": 1.4, "lifetime_ps": 110, "percent_of_heat": 1.1}], "heat_capacity_weighted_anharmonic_linewidth_percent_of_frequency": 3.1, "cubic_forces_at_classical_thermal_displacements_percent_of_harmonic": 20, "four_phonon_percent_of_heat_carrying_phonons_scattering": 14, "tunnelling_percent_of_conductivity": 7}, "structure": {"cell": {"a": 6.518, "b": 6.527, "c": 6.517, "alpha": 74.21, "beta": 60.23, "gamma": 60.78}, "sites": [["Ba", "1a", 0, 0, 0], ["Au", "1a", 0.1731, 0.3166, 0.3244], ["Au", "1a", 0.8344, 0.6671, 0.6837], ["Si", "1a", 0.4877, 0.5002, 0.5113], ["Se", "1a", 0.4648, 0.5118, 0.1677], ["Se", "1a", 0.5375, 0.8301, 0.4942], ["Se", "1a", 0.8411, 0.1634, 0.5232], ["S", "1a", 0.1521, 0.4924, 0.8264]], "relaxed_in": "r²SCAN+rVV10", "starting_structure": "a calculated one from the Open Quantum Materials Database"}, "ground_state": {"method": "r²SCAN+rVV10", "program": "dft", "energy_above_hull_meV_per_atom": 46, "magnetic_order": "none"}, "notes_on_the_results": {"notes": ["The direction of the lowest principal value lies 43° from the normal to a and c.", "The conductivity would be 17% higher without four-phonon scattering, and 1% lower in the relaxation-time approximation.", "Our own correction for the longest sound waves, which phono3py's mesh samples poorly, gives 9% of the conductivity.", "The grains' walls are taken to scatter every phonon. The conductivity in grains includes 0.07 W/(m K) of tunnelling, which was calculated again with the walls' scattering added to the modes' widths. The values by axis within one grain include tunnelling.", "Tunnelling isn't calculated again for the mean values without four-phonon scattering and with one isotope of each element, but is held at 0.07 W/(m K).", "By the fitted force constants, the lowest optical mode at Γ is 29 cm⁻¹, with 54% of its kinetic energy on Ba, 21% on Au (17% on Au1) and 21% on Se; and the lowest mode of the waves that double the cell, at q = (1/2, 1/2, 0), is 11 cm⁻¹, with 42% of its kinetic energy on Se (17% on Se1 and 16% on Se3), 37% on Au (25% on Au1 and 12% on Au2) and 13% on Ba. Under 40 cm⁻¹ the fit can be off by tens of cm⁻¹, and can hide a weak instability. A mode can be low because its atoms are heavy, so these shares needn't show which atom is held most loosely.", "In its harmonic spectrum, by frozen waves, a mode at Γ or on the zone's boundary is too soft, beside the calculation's noise, to be sure of its frequency or that it's real.", "The remaining notes are on the crystal's structure and ground state.", "At its size, the gap in r²SCAN+rVV10 is typically 20 to 40% too narrow, by our tests, and can be under half the real one."]}, "run_times": {"this_property": ["Drawing of randomly displaced supercells: 2 s on 4 vCPUs (AMD EPYC).", "r²SCAN+rVV10 single point, 220 runs: from 6 s (32 atoms, 9 k-points) to 23 s (24 atoms, 36 k-points) on 16 vCPUs, summing to 42 min.", "r²SCAN+rVV10 single point, 80 runs (24 atoms): from 11 s (9 k-points) to 16 s (12 k-points) on 4 vCPUs (AMD EPYC), summing to 18 min.", "r²SCAN DFPT permittivity and Born charges with their ground state (8 atoms, 5×5×5 k-mesh, further k-points of its own for the field's response): 67 s on 16 vCPUs (AMD EPYC).", "phono3py and FourPhonon, phonon Boltzmann transport with three-phonon scattering and randomly sampled four-phonon processes, after a fit of force constants to given forces (8 atoms, 1,331 three-phonon q-points): 20 min on 16 vCPUs (AMD EPYC).", "Together these used 18 vCPU-hours."]}}